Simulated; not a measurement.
{"step": "Ir(EtCp)(cod)* + O* → Ir(cyclo[CCH2CH2CHCHCH2CH2CH])(EtCp)* + OH*", "abbreviations": {"EtCp": "ethylcyclopentadienyl, C7H9", "cod": "1,5-cyclooctadiene, C8H12"}, "face": "Ir(111)", "about": "Part of a network of reactions for the thermal atomic layer deposition of Ir on itself. The slab was cut from the crystal at rev-vdW-DF2's lattice (a = 3.859 Å), and is 11.1 Å thick, with its lowest 67% of atoms held. In rev-vdW-DF2's tests of this slab with Cl, CO and an adatom, a finer k-mesh than the energies' moved an energy of adsorption by up to 0.02 eV (1.0%), a wider cell (where the site was the same) by 0.05 eV (2.3%), and more held layers by 0.06 eV (2.9%), where the percentages are of those energies' mean size.", "method": "Plane-wave PAW DFT in our DFT code. rev-vdW-DF2 made the structures and vibrations, from starts that learned potentials proposed, and r²SCAN+rVV10, optB88-vdW and RPBE are single points on those structures. optB88-vdW is close kin to rev-vdW-DF2, so their agreement shows little, and RPBE has no dispersion, so it binds large fragments too weakly. A star marks what is adsorbed. Each fragment is alone in its cell on a clean face, where a film that grows is crowded and rough. Energies are electronic, with no zero-point energy unless they say so. The slab is Ir150, with its lowest 100 atoms held, in a cell of 1.61 nm² by 30 Å, with a dipole correction. Its k-mesh is 2×2 shifted for structures and 3×3 shifted for energies, which are extrapolated from a Gaussian smearing of 0.2 eV. Each energy had a search for lower electronic states. rev-vdW-DF2's also tested for a magnet, and the other methods have spin only where it found one. Wavenumbers are with the slab held still, so by the reduced mass the stretch of a bond to one of its atoms is too low, by up to about half where that atom is much the lighter. Reactants and products are each at their lowest found, and apart, from runs that aren't among those timed here. For a metal complex that any cycle doses, a whole silane, H2, O2, O3 and N2O, that is only among the forms in which it lands from the gas. Atoms count as bonded within 1.22 times the sum of their covalent radii plus 0.1 Å, and hollows of different stacking aren't told apart.", "search": "The learned potential PET-MAD began 18 scans and 40 guesses with the bonds half made, and refined the lowest, which it also tried at 24 other places. Another learned potential climbed from 32 copies of the lowest tops. DFT tried 3 of the lowest paths, and a lower one may exist. Moves between sites and conformers are taken to be faster than the step. One calculator jumped between all these structures, which is the likely cause of any warning on its trajectory's energy.", "known_errors": ["Against 15 barriers of small molecules on Ru, Rh, Ir and NiAl, derived from measurements (three are those of functionals that match molecular beams, one of them RPBE), the mean absolute error was 0.41 eV (46% of the mean size) in rev-vdW-DF2, 0.50 (55%) in r²SCAN+rVV10, 0.35 (39%) in optB88-vdW and 0.16 (18%) in RPBE. On average rev-vdW-DF2 put the 7 from the gas 0.56 eV (77%) too low, the 5 splittings on the surface 0.29 eV (31%) too low and the 3 recombinations 0.28 eV (22%) too high. In rev-vdW-DF2, 29 differences between them of over 0.2 eV (0.87 on average) were 58% off, and 86% had the right sign. So rev-vdW-DF2 missed our pass mark (0.2 eV and 25%, with differences under 50% off and 85% right in sign). RPBE met it. Trends between faces are barely tested. No measured case had a halogen, a precursor or a large ligand, or was on Mo or a silicide.", "In all 26 whole reactions that were checked against tabulated enthalpies (of metal halides, carbonyls and RuO₄), all four methods put the way from the gaseous precursor to the film too far uphill, by a mean 1.6 to 1.9 eV a molecule (47% to 57% of the mean size). Their spread doesn't show this error, and how it's shared among the steps is unknown.", "A random 162 steps were searched again on PET-MAD alone, about three times as hard and from another seed. In rev-vdW-DF2 its top was over 0.1 eV lower (about 14% of a typical barrier) in 24, and that much higher in 11. Only 10 of the lower ones were converged saddles that lead to the products, and those were at most 0.5 eV lower.", "As a test of the program alone, VASP made r²SCAN+rVV10 single points on the same structures for 1099 steps of smaller fragments without spin. Its barriers differed from our DFT code's by a mean 0.004 eV (0.6% of their mean size), and by at most 0.03."], "outcome": "The top is a saddle that was converged on DFT's forces, with a negative curvature along its mode. DFT relaxations from its two sides gave the structures before and after it. Those could stop at 0.05 eV/Å, so either may be a shelf and no true minimum.", "top_above_the_reactants_eV": {"r²SCAN+rVV10": 0.94, "optB88-vdW": 1.01, "RPBE": 1.52}, "reaction_energy_eV": {"rev-vdW-DF2": -2.34, "r²SCAN+rVV10": -2.71, "optB88-vdW": -2.14, "RPBE": -0.7, "range": "2.01 eV, 102% of their mean size (0.57 eV without RPBE)", "signs": "agree"}, "rates": {"about": "By transition-state theory, at kT/h over the highest in free energy of the top and the two sides, with no tunnelling, diffusion or count of equivalent paths. Where two fragments meet, a constant is per site, and is to be multiplied by both coverages. The adsorbate's atoms vibrate harmonically on a rigid slab, with imaginary modes and those under 50 cm⁻¹ raised to that, which understates the entropy of what is loosely bound.", "°C": [200, 300, 400], "forward": {"rev-vdW-DF2_zero_point_change_to_the_top_eV": -0.17, "rev-vdW-DF2_prefactor_over_the_top_at_300_°C_per_s": "5.0e+12", "log10_rate_constant_per_s": {"rev-vdW-DF2": [4.1, 5.6, 6.7], "r²SCAN+rVV10": [4.5, 6.0, 7.0], "optB88-vdW": [3.8, 5.4, 6.5], "RPBE": [-1.7, 0.9, 2.7], "range": [6.2, 5.1, 4.3], "range_without_RPBE": [0.7, 0.6, 0.5]}}, "backward": {"rev-vdW-DF2_zero_point_change_to_the_top_eV": -0.09, "rev-vdW-DF2_prefactor_over_the_top_at_300_°C_per_s": "2.7e+14", "log10_rate_constant_per_s": {"rev-vdW-DF2": [-20.0, -13.9, -9.6], "r²SCAN+rVV10": [-23.5, -16.8, -12.1], "optB88-vdW": [-18.2, -12.4, -8.4], "RPBE": [-8.3, -4.2, -1.4], "range": [15.2, 12.6, 10.7], "range_without_RPBE": [5.3, 4.4, 3.7]}}}, "in_rev-vdW-DF2": {"apart": {"Ir(EtCp)(cod)*": "C to 1 Ir", "O*": "O to 3 Ir", "Ir(cyclo[CCH2CH2CHCHCH2CH2CH])(EtCp)*": "Ir to 4 Ir; C to 1 Ir (×5)", "OH*": "O to 2 Ir"}, "along_the_path": {"before": {"eV_against_the_top_on_the_structures_mesh": -0.95, "parting_C30–H31_Å": 1.14, "forming_H31–O38_Å": 2.95, "bonded": "O to 3 Ir"}, "top": {"eV_against_the_top_on_the_structures_mesh": 0.0, "parting_C30–H31_Å": 1.39, "forming_H31–O38_Å": 1.37, "bonded": "C to 1 Ir; O to 2 Ir"}, "after": {"eV_against_the_top_on_the_structures_mesh": -0.6, "parting_C30–H31_Å": 2.2, "forming_H31–O38_Å": 1.0, "bonded": "C to 1 Ir; O to 2 Ir"}}, "at_the_top": {"bonds_to_the_slab_Å": {"C30–Ir(s)": [2.19], "O38–Ir(s)": [2.06, 2.07]}, "own_bonds_Å": {"C2–C6": 1.53, "Ir1–C9": 2.33, "C6–C9": 1.5, "Ir1–C10": 2.18, "C9–C10": 1.44, "Ir1–C12": 2.2, "C10–C12": 1.45, "Ir1–C14": 2.27, "C12–C14": 1.43, "Ir1–C16": 2.33, "C9–C16": 1.42, "C14–C16": 1.44, "Ir1–C18": 2.15, "Ir1–C20": 2.13, "C18–C20": 1.44, "C20–C22": 1.52, "C22–C25": 1.53, "Ir1–C28": 2.1, "C25–C28": 1.53, "Ir1–C30": 2.28, "C28–C30": 1.47, "C30–H31": 1.39, "C30–C32": 1.54, "C18–C35": 1.52, "C32–C35": 1.54}, "bader_charge_e": -0.34, "bader_charges_e": {"Ir1": 0.58, "C2": 0.03, "C6": 0.08, "C9": -0.06, "C10": -0.12, "C12": -0.09, "C14": -0.1, "C16": -0.09, "C18": -0.09, "C20": -0.07, "C22": 0.06, "C25": 0.04, "C28": -0.1, "C30": -0.34, "C32": 0.02, "C35": 0.05, "O38": -0.85}, "work_function_eV": {"clean": 5.75, "with_it": 4.28}, "d_band_centre_of_the_bonded_atoms_when_clean_eV": -2.13, "largest_move_of_a_slab_atom_Å": 0.14, "wavenumbers_cm-1": "1343i 26 30 34 48 64 68 90 107 119 151 160 174 204 229 241 250 269 297 309 320 330 347 361 388 422 425 478 493 521 542 565 578 614 621 686 698 764 776 796 802 808 815 831 847 855 875 884 895 898 899 930 961 972 975 994 997 1005 1027 1043 1047 1049 1062 1078 1135 1152 1162 1181 1189 1195 1213 1218 1245 1269 1276 1286 1293 1298 1311 1323 1337 1339 1352 1369 1373 1383 1411 1422 1429 1437 1440 1452 1461 1468 2655 2860 2901 2906 2940 2943 2946 2948 2950 2957 2982 2987 3006 3006 3022 3024 3097 3109 3118 3150", "structure_Å": "Ir1 0.00 0.00 4.06; C2 0.37 -4.05 4.13; H3 -0.36 -4.37 3.37; H4 0.83 -4.95 4.54; H5 1.14 -3.45 3.62; C6 -0.31 -3.24 5.25; H7 0.42 -2.99 6.03; H8 -1.07 -3.87 5.74; C9 -0.98 -1.98 4.79; C10 -1.28 -0.84 5.61; H11 -1.03 -0.75 6.66; C12 -2.05 0.12 4.84; H13 -2.49 1.05 5.20; C14 -2.16 -0.41 3.51; H15 -2.67 0.04 2.67; C16 -1.50 -1.69 3.50; H17 -1.40 -2.32 2.62; C18 1.88 0.15 5.09; H19 2.00 -0.72 5.75; C20 0.99 1.18 5.54; H21 0.51 1.02 6.51; C22 1.12 2.64 5.16; H23 0.21 3.16 5.51; H24 1.97 3.10 5.70; C25 1.25 2.82 3.64; H26 0.79 3.77 3.33; H27 2.30 2.89 3.32; C28 0.55 1.67 2.91; H29 -0.34 2.00 2.34; C30 1.33 0.58 2.30; H31 0.93 -0.74 2.20; C32 2.79 0.38 2.73; H33 3.45 1.09 2.18; H34 3.08 -0.64 2.41; C35 3.09 0.49 4.24; H36 3.91 -0.20 4.48; H37 3.44 1.50 4.49; O38 1.04 -1.97 1.60; Ir(s) 1.08 0.64 0.13; Ir(s) 2.41 -1.79 0.06; Ir(s) -0.30 -1.77 0.05"}}, "notes": ["Ir(EtCp)(cod)* is taken as it lands from the gas, with no full bond from its Ir to the slab. A form with one may be much lower, and may be the one in which it lands on another face.", "Whatever has over nine atoms other than H is in a wider cell than the rest. Each energy is taken against its own cell's clean slab."], "doubts": ["Some of these results are doubtful; see the notes after them."], "notes_on_the_results": {"doubts": ["Ir(cyclo[CCH2CH2CHCHCH2CH2CH])(EtCp)* has a ring that lies on the slab, and holds its Ir by only one carbon, so it's well on the way to splitting."]}, "run_times": ["a search for a fragment's poses with the learned potential PET-MAD (187 atoms): 888 s on 16 vCPUs (AMD EPYC).", "a search for a step's saddles with the learned potential PET-MAD (188 atoms): 3,063 s on 16 vCPUs (AMD EPYC).", "rev-vdW-DF2 search for a saddle and its ends in our DFT code, with the learned potential PET-MAD choosing the steps, 2 runs (188 atoms): 2,097 to 20,831 s each on 16 vCPUs (AMD EPYC).", "rev-vdW-DF2 relaxation of a slab in our DFT code (150 atoms): 177 s on 16 vCPUs (AMD EPYC).", "a run of our DFT code that needed more memory, 2 runs (150 to 188 atoms): 260 to 365 s each on 16 vCPUs (AMD EPYC).", "rev-vdW-DF2 single point on a slab in our DFT code, with a search for lower electronic states, 2 runs (150 to 188 atoms): 962 to 1,068 s each on 32 vCPUs (AMD EPYC).", "r²SCAN+rVV10 single point on a slab in our DFT code, with a search for lower electronic states, 2 runs (150 to 188 atoms): 475 to 891 s each on 16 vCPUs (AMD EPYC).", "optB88-vdW single point on a slab in our DFT code, with a search for lower electronic states, 2 runs (150 to 188 atoms): 189 to 343 s each on 16 vCPUs (AMD EPYC).", "RPBE single point on a slab in our DFT code, with a search for lower electronic states, 2 runs (150 to 188 atoms): 123 to 171 s each on 16 vCPUs (AMD EPYC).", "rev-vdW-DF2 single point on a slab in our DFT code, with a search for lower electronic states (150 atoms): 111 s on 16 vCPUs (AMD EPYC).", "searches for saddles and their ends with a learned potential, and not DFT (188 atoms): 27 s on one shared H100.", "rev-vdW-DF2 force constants of an adsorbate by finite differences in our DFT code, 7 runs (188 atoms): 1,760 to 3,180 s each on 16 vCPUs (AMD EPYC)."]}